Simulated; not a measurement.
{"series": "The residual resistivity of Ru (hcp) with N between the sites", "what_changes": "their number", "about": "These values are gathered from the members' own records, and the series may have further members that aren't given here. A pair of members is compared in the methods that have both. The methods disagree on it if two put it in opposite orders, each by more than any stated margin, and it's otherwise too close to tell if one is within that margin. Signs are counted likewise. A percentage is null where the mean size is within the margin. Agreement between methods doesn't show that they're right.", "quantities": [{"quantity": "the residual resistivity, in µΩ·cm", "methods_and_checks": ["The Kubo–Greenwood formula on plane-wave DFT in VASP, with our own extrapolation from an added scattering rate η to none, in three random supercells of about 200 sites, with their atoms at rest after relaxations by a learned potential and then PBEsol. That potential alone chose the place between the sites. The cells' scatter leaves a value unsure by several per cent or more, in all the methods alike, so close members' order is unsure. We didn't calculate whether a crystal would hold so much disorder. We compared about 680 of our results with about 3 defects for each 100 sites, in PBEsol, with the dilute limit by another method and program, which they needn't match exactly. In hosts with ample carriers, about 530 defects with no spin gave a median of 0.99 times that limit, with four fifths between 0.78 and 1.22 times, and all between 0.3 and 2.5. Another 70 weak scatterers, whose limit is under 5 µΩ·cm, gave 0.8 to 2.3 times, and 34 that were run with spin 0.2 to 1.9. In semimetals and other hosts with few carriers, 46 gave 0.1 to 3.3 times. That leaves out the cases that we call unresolved and ten whose guests lay in another place, and no larger amount was compared. The functionals share these errors, so their spread is no bound on them. This method narrowly passed its lab check on crystals. r²SCAN (or PBEsol, for three with moments) was off by a factor of 1.32 on average, where our limit for passing is 1.35, against the measured residual resistivities of 21 crystals with 2 to 26% of vacancies or solutes. It gave 0.6 to 1.3 times the measured value, but 3.5 times for one nitride whose perfect crystal is unstable. It put in the right order all ten pairs that differ only in amount, and whose measured values differ by over 20%. None had interstitials or exchanged atoms, and none was of NiAl, TiN, Ru, Mo, Rh or Ir."], "members": [{"member": "3.1 for each 100 of all its sites", "r²SCAN": 14.1, "PBEsol": 14.1, "LDA": 14.0}, {"member": "6.2 for each 100 of all its sites", "r²SCAN": 32.3, "PBEsol": 32.3, "LDA": 32.0}, {"member": "12.0 for each 100 of all its sites", "r²SCAN": 53.1, "PBEsol": 52.6, "LDA": 52.3}], "agreement": {"margin": 2.0, "all methods": {"on_each_member's_sign": {"agree": 3, "disagree": 0}, "on_each_pair's_order": {"agree": 3, "disagree": 0}}, "PBEsol against r²SCAN": {"on_each_member's_sign": {"agree": 3, "disagree": 0}, "on_each_pair's_order": {"agree": 3, "disagree": 0}, "mean_difference": -0.167, "mean_absolute_difference_as_percent_of_the_mean_size": 0.5, "mean_absolute_difference_in_changes_between_members_as_percent_of_their_mean_size": 1.3}, "LDA against r²SCAN": {"on_each_member's_sign": {"agree": 3, "disagree": 0}, "on_each_pair's_order": {"agree": 3, "disagree": 0}, "mean_difference": -0.4, "mean_absolute_difference_as_percent_of_the_mean_size": 1.2, "mean_absolute_difference_in_changes_between_members_as_percent_of_their_mean_size": 1.8}}}]}